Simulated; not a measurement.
{"formula": "HgCd3Te4", "space_group": "P-43m", "property": "a calculation that gave no result", "of": {"calculation": "a search for hops in a learned potential", "settings": {"ion": "Te", "by": "interstitial"}}, "method": {"name": "a search for hops in a learned potential, for the crystal as relaxed in r²SCAN+rVV10", "program": "UPET 0.3.1, and the DFT code"}, "notes": ["The remaining notes are on the crystal's structure and ground state.", "The ground state's two gaps alone don't show whether spin–orbit coupling has inverted the bands.", "Without spin–orbit coupling, a narrow gap in r²SCAN+rVV10 of a compound of Sb, Te, Hg or Tl can be too wide as well as too narrow.", "With spin–orbit coupling a gap in r²SCAN+rVV10 is usually too narrow, unless the bands are inverted, so it needn't be nearer the real one than the gap without."], "structure": {"cell": {"a": 6.519}, "sites": [["Hg", "1a", 0, 0, 0], ["Cd", "3c", 0, 0.5, 0.5], ["Te", "4e", 0.2506, 0.2506, 0.2506]], "relaxed_in": "r²SCAN+rVV10", "starting_structure": "an ordered model of a disordered alloy, made by putting other elements into a structure from the Materials Project or the Crystallography Open Database and relaxing it with the learned potential PET-OMat"}, "ground_state": {"method": "r²SCAN+rVV10", "program": "dft", "energy_above_hull_meV_per_atom": 4, "magnetic_order": "none"}, "notes_on_the_results": {"notes": ["No barrier is given for interstitial Te, since the learned potential PET-MAD lets the extra Te bond to another, as a neutral atom would and an ion wouldn't, so it may have missed the ion's own hops. So DFT had no sound path to calculate. The search ran in the learned potential PET-MAD, in a supercell of 64 atoms that repeats every 13.0 Å, with the crystal's lattice held. The interstitial and its saddles were then relaxed again in a cell of 256 atoms (22.6 Å), whose energies are given. The potential has no notion of charge. The interstitial can rest in several forms. Form A is a pair of Te atoms 2.81 Å apart that share one Te site. Form B, which is 0.09 eV higher, is at (0.00, 0.00, 0.29), with 1 Hg at 2.68 Å and 4 Cd at 3.52 to 3.73 Å. Form C, which is 0.12 eV higher, is a pair of Te atoms 2.73 Å apart that share one Te site. Energies are counted from the interstitial's lowest form. The interstitial's lowest hops are one from form A to form A, in which 3 atoms move together, by 2.04, 1.57 and 1.57 Å, with its saddle at 0.20 eV; one from form A to form A, of 2.01 Å along ⟨110⟩, at 0.24 eV; one from form C to form C, of 1.76 Å along ⟨110⟩, at 0.26 eV; one from form C to form C, in which 3 atoms move together, by 1.83, 1.41 and 1.41 Å, at 0.27 eV; one from form B to form B, of 2.70 Å, at 0.28 eV. Of 29 candidate hops, 11 were followed to a saddle, and 5 of those proved to be several hops in a row. As the potential relaxes them, without DFT, the hops that it followed to a saddle cross the crystal in all three directions at 0.27 eV. That figure doesn't count as a value. Every barrier, place, length and energy here, but the perfect crystal's, comes from structures that the learned potential relaxed and DFT didn't. In the supercell the potential has 0.31 eV for the saddle that limits its own easiest path, and on the same structures, with no atom moved, a second potential, PET-OMat, has 0.26 eV."]}, "run_times": {"this_calculation": ["The learned potential PET-MAD, relaxations and nudged elastic bands for an interstitial's hops (65 atoms, at least 11 paths, minima and saddles relaxed again with 257 atoms): 11 min on 16 vCPUs (AMD EPYC)."]}}